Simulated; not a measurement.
{"film": "amorphous InGaZnO₄ of low density (4.75 g/cm³)", "defect": "one added H", "method": "Plane-wave PAW DFT in VASP 6.6.1, with the potentials In_d, Ga_d_GW, Zn, O and H, at 450 eV, in a periodic amorphous cell of about 72 metal atoms, made self-consistent at the one k-point (¼, ¼, ¼). Each run begins with a rough one in PBEsol, which in a charged cell gives a BRMIX warning, as it starts from neutral atoms. Every run is a single point at a structure that r²SCAN relaxed in our DFT code, in a cell that a learned potential had quenched. A defect's structure is a minimum from a search about one site. It needn't be the lowest there, nor its charge the stable one. The cell has one defect for about 100 O, and a uniform background cancels any charge. Its O are matched to the perfect film's by the least movement, which also names any vacant site, and a distance from the defect is from the nearest of that site and its H. r²SCAN and LAK are meta-GGAs, and HSE06 is a screened hybrid. A quadrupole coupling, as NMR sees it, is C_Q = eQV_zz/h, where V_zz is the largest principal value in size of the electric field gradient at the nucleus, with the atoms at rest and no spin. η is that tensor's asymmetry, from 0 to 1, and near 1 the sign of C_Q means little. Q is 2.85783 for ²H, −25.58 for ¹⁷O, 772 for ¹¹⁵In, 107 for ⁷¹Ga and 122 for ⁶⁷Zn, in mb (Pyykkö, Mol. Phys. 116, 1328, 2018), the last good to 8%. The cores are frozen, so their polarisation is left out. The atoms described are any H, any hydroxyl's O, the nearest metal to any H on metal and, where electrons are trapped, the nearby metal or pair of metals whose spheres gain most s electrons in r²SCAN. Beside an H, those must also match the metals that hold the electrons in our DFT code. If that leaves no O or no metal, the most changed one is added, which is that within 4 Å whose 1s level the defect moves most, up or down. In, Ga and Zn count as bonded to O within 2.65, 2.35 and 2.5 Å, and to H within 2.45, 2.2 and 2.25, and H to O within 1.3.", "film's_making": "The film is modelled by 8 cubic, periodic and stoichiometric cells of 168 atoms, with no surface and no hydrogen of their own. A learned potential cooled each from a melt, at 10 K/ps from 1,900 to 700 K, in a swollen box that it then released, which left it less dense, with wider voids. r²SCAN relaxed the cells to zero pressure, though a cube keeps a shear stress of about 1 GPa, and aged them: it put a vacancy (neutral, and +2) or a proton at each O, or a hydride beside each metal atom, relaxed, undid that and relaxed again, and kept any form that was over 0.04 eV lower with no O–O or metal–metal bond. A wider search can still find lower ones. A sputtered or ALD film isn't made so, and its structure may differ.", "known_errors": "Against PySCF's r²SCAN with all electrons in 11 small molecules, the gradients at In, Ga and Zn were on average 10 to 12% too small with the usual potentials, and 2 to 4% with semicore ones, which free the next s and p shells. With either they were about 4% too small at O, and 3% too large at H. In four cells of amorphous InGaZnO₄, semicore potentials raised In's by 10%, Ga's by 9% and Zn's by 4%. No value here is corrected for that. In five defects' cells with the usual potentials, a cutoff of 600 eV or four k-points moved an element's in r²SCAN by under 1% on average. No larger cell was tried, and no second code has repeated a film.", "lab_check": "Against seven measured couplings of Zn, Ga and O in crystalline oxides and hydroxides, r²SCAN's median miss was 20%, which misses our bar of 15%, LAK's 20% and HSE06's 18%. r²SCAN's were 20 to 26% too small at three Ga, 43% at the one Zn, and up to 17% too large at three O. With semicore potentials, which we tried afterwards, its median miss was 18%. We found none at In or H, or in a film.", "series": "Quadrupole couplings: added H atoms in amorphous InGaZnO₄ of low density (4.75 g/cm³)", "cell": {"name": "cell 6, site 84", "atoms_with_no_defect": "In24 Ga24 Zn24 O96", "side_Å": 13.84, "film's_density_g/cm³": 4.75}, "charge": "−1", "hydrogen_is": "a hydroxyl", "atoms_within_4_Å_of_the_defect_or_described_below,_by_their_numbers_in_this_cell,_xyz_in_Å": "H 168: 0.00 0.00 0.00; O 81: 0.38 0.42 -0.79; O 150: -0.03 -1.41 1.84; O 131: 0.10 1.48 1.85; In 18: 1.12 2.23 0.22; Zn 61: -0.89 -0.03 -2.37; O 160: -1.63 -1.56 -1.43; In 14: 2.39 -0.24 -1.45; O 77: -2.64 0.19 1.11; Ga 25: 1.29 -2.40 1.06; In 8: -2.04 -1.84 1.15; O 101: 2.69 -1.44 0.35; Zn 65: 0.45 -0.05 3.16; O 84: 1.07 -1.59 -2.59; Ga 35: -0.17 -2.71 -1.79; O 85: -2.21 1.44 -2.06; O 103: 3.01 1.53 -0.40; O 104: 0.39 -3.42 -0.19; O 120: 0.01 3.45 -0.97; In 7: -3.47 1.45 -0.33", "about_this_form": ["Its H is bonded as at charge +1, and metals nearby trap the two further electrons. Except in Ga-rich films with no In, such forms nearly always lie over their site's form at +1 in HSE06, even with the Fermi level at the conduction edge."], "nuclei": [{"nucleus": "²H of atom 168", "is": "a hydroxyl's H", "neighbours_(and_how_many_O_each_metal_has)": "nearest O at 0.975 and 2.32 Å; its O has Zn at 2.08 Å (4 O), In at 2.20 Å (5 O), In at 2.21 Å (6 O)", "C_Q_MHz": {"r²SCAN": 0.27, "LAK": 0.27, "HSE06": 0.271}, "η": {"r²SCAN": 0.04, "LAK": 0.04, "HSE06": 0.03}}, {"nucleus": "¹⁷O of atom 81", "is": "a hydroxyl's O", "neighbours_(and_how_many_O_each_metal_has)": "Zn at 2.08 Å (4 O), In at 2.20 Å (5 O), In at 2.21 Å (6 O); H at 0.975 Å", "from_the_defect_Å": 0.98, "in_the_perfect_film": "Zn at 2.02 Å (5 O), In at 2.12 Å (5 O), In at 2.15 Å (6 O), In at 2.16 Å (5 O)", "moved_from_there_Å": 0.09, "in_the_perfect_film_in_r²SCAN": {"C_Q_MHz": 1.74, "η": 0.97}, "C_Q_MHz": {"r²SCAN": -6.28, "LAK": -6.6, "HSE06": -6.24}, "η": {"r²SCAN": 0.36, "LAK": 0.32, "HSE06": 0.36}}, {"nucleus": "¹¹⁵In of atom 8", "is": "a metal with a share of the trapped electrons", "neighbours": "O at 2.12, 2.17 and 2.63 Å; nearest metal Zn at 2.73 Å", "from_the_defect_Å": 2.98, "in_the_perfect_film": "O at 2.01, 2.07, 2.12, 2.17 and 2.34 Å; nearest metal Zn at 3.12 Å", "moved_from_there_Å": 1.98, "s_electrons_gained_in_r²SCAN": 0.24, "in_the_perfect_film_in_r²SCAN": {"C_Q_MHz": -224, "η": 0.76}, "C_Q_MHz": {"r²SCAN": 426, "LAK": 421, "HSE06": 444}, "η": {"r²SCAN": 0.77, "LAK": 0.79, "HSE06": 0.8}}], "other_atoms_within_4_Å": {"columns": "the atom (and its neighbours), its distance from the defect in Å, C_Q in MHz in the perfect film in r²SCAN, the same here in r²SCAN, LAK and HSE06, and η here in r²SCAN", "rows": ["O 150 (InGaZn) 2.32 5.48 5.17 4.80 5.37 0.38", "O 131 (InGaZn, was In2GaZn) 2.37 3.02 5.15 4.86 5.27 0.42", "In 18 (5 O) 2.51 -153 186 185 199 0.38", "Zn 61 (4 O, was 5 O) 2.53 -21.5 -21.0 -21.3 -22.1 0.69", "O 160 (InGaZn2) 2.68 -2.23 3.26 3.11 3.36 0.67", "In 14 (6 O) 2.80 -159 -112 -112 -119 0.82", "O 77 (In3) 2.87 4.96 5.28 4.92 5.54 0.43", "Ga 25 (4 O) 2.93 10.1 12.2 12.3 12.7 0.78", "O 101 (In2Ga) 3.07 6.22 6.15 5.65 6.41 0.52", "Zn 65 (4 O) 3.19 41.9 17.8 18.1 -18.4 0.99", "O 84 (InGa2, was InGa2Zn) 3.22 -3.54 -3.65 -3.43 -3.80 0.60", "Ga 35 (4 O) 3.26 16.8 11.2 11.3 11.4 0.27", "O 85 (In2Zn2) 3.35 -2.01 -1.83 -1.67 -2.04 0.34", "O 103 (In3) 3.40 5.31 5.45 4.94 5.80 0.58", "O 104 (InGa2) 3.45 5.54 5.21 4.84 5.42 0.45", "O 120 (In2Zn) 3.59 5.61 5.57 5.13 5.81 0.50", "In 7 (6 O) 3.77 242 223 221 235 0.93"]}, "run_times": ["r²SCAN ground state, with core levels and field gradients, in VASP, 2 runs (168 to 169 atoms): 1,056 to 1,453 s each on 16 vCPUs (AMD EPYC, Intel Xeon).", "LAK ground state, with core levels and field gradients, in VASP (169 atoms): 1,029 s on 16 vCPUs (AMD EPYC).", "HSE06 ground state, with core levels and field gradients, in VASP (169 atoms): 2,878 s on 16 vCPUs (Intel Xeon)."]}